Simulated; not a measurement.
{"formula": "Fr2AmBr4", "space_group": "I4/mmm", "property": "relaxed structure and formation energy", "method": {"name": "r²SCAN+rVV10", "program": "dft", "known_error": "On compounds of Pa to Cm in our tests, with or without rVV10, it missed over 50 measured formation enthalpies by 0.07 to 0.08 eV per atom and 147 volumes by 2.2% on average."}, "notes": ["DFT took every step of the relaxation. No distortion of lower symmetry was looked for, except any that an order of spins or orbitals brings, so the crystal may be unstable against one.", "The values with spin–orbit coupling rest on a further run, with no atom moved and the spins started along c. All the others leave it out. With Pa to Cm we haven't tested the coupling's effect on the formation energy against measurement, and it can differ much between functionals and between programs.", "The hull is built from a list of measured and predicted phases of these elements, in the same method. Most of those were relaxed by a learned potential and then loosely by DFT, which in a few left the potential's cell as it was.", "The density takes Am's mass number as 243.", "A label such as Br1 counts that element's sites, in the structure's order.", "Our list of phases has no other structure of this formula, so none was compared.", "Nearly all the compounds of Am and Fr from which the hull is built are copies of like elements' compounds, so a missing competing phase is likelier than usual.", "A partly filled 5f shell has several states in r²SCAN, and a calculation can end in one that is up to 0.1 eV per atom above the lowest, with another gap and another ranking of the magnetic orders. In our tests against measurement, r²SCAN bound trivalent americium too weakly, by about 0.8 eV for each Am atom, and tetravalent by 0.4. So it can make americium divalent where it really isn't.", "The moments on americium are the spins alone, without the orbital moment. In trivalent americium, the usual kind, the orbital moment cancels the spin, so americium may really have no moment.", "Francium and americium have no stable isotopes, so this crystal is radioactive.", "Its two gaps alone don't show whether spin–orbit coupling has inverted the bands.", "With spin–orbit coupling a gap in r²SCAN+rVV10 is usually too narrow, unless the bands are inverted, so it needn't be nearer the real one than the gap without.", "r²SCAN+rVV10 can choose the wrong magnetic order, or give one to a crystal that really has none."], "caution": "Some of these results are doubtful; see the notes after them.", "structure": {"cell": {"a": 5.836, "c": 18.296}, "sites": [["Fr", "4e", 0, 0, 0.3599], ["Am", "2a", 0, 0, 0], ["Br", "4c", 0, 0.5, 0], ["Br", "4e", 0, 0, 0.1632]], "relaxed_in": "r²SCAN+rVV10", "before_relaxation": {"source": "a guess, made by putting other elements into another crystal's structure, with its cell estimated from like compounds, by learned potentials and a fit to DFT's volumes", "space_group": "I4/mmm", "cell": {"a": 5.955, "c": 18.61}, "sites": [["Fr", "4e", 0, 0, 0.3586], ["Am", "2a", 0, 0, 0], ["Br", "4c", 0, 0.5, 0], ["Br", "4e", 0, 0, 0.1641]]}}, "values": {"formation_energy_eV_per_atom": -2.008, "energy_above_hull_meV_per_atom": 36, "band_gap_eV": 0.7, "gap_is_direct": true, "least_direct_gap_eV": 0.7, "density_g_per_cm3": 5.38, "volume_Å3_per_atom": 44.5, "magnetic_order": "ferromagnetic", "kind_of_order_is_decided_in_this_method": false, "net_moment_μB_per_formula_unit": 7.0, "formation_energy_with_spin_orbit_eV_per_atom": -1.975, "band_gap_with_spin_orbit_eV": 0.08, "dimensions_of_bonding": 3, "is_polar": false, "nearest_neighbours_Å": {"Am–Br": 2.92, "Fr–Br": 3.6}, "neighbours": {"Fr": "9 Br (1 at 3.60, 4 at 3.88 and 4 at 4.15 Å)", "Am": "6 Br (4 at 2.92 and 2 at 2.99 Å) [AmBr₆ octahedron]", "Br1": "2 Am at 2.92 Å (180° apart) and 4 Fr at 3.88 Å", "Br2": "1 Am at 2.99 Å and 5 Fr (1 at 3.60 and 4 at 4.15 Å)"}, "lowest_mixture_of_other_formulas": [{"formula": "FrAm2Br5", "space_group": "P2_1/c", "share_of_atoms": 0.571, "formation_energy_eV_per_atom": -2.084, "structure_is_by_analogy": true}, {"formula": "FrBr", "space_group": "Pm-3m", "share_of_atoms": 0.429, "formation_energy_eV_per_atom": -1.992, "structure_is_by_analogy": true}], "energy_above_that_mixture_meV_per_atom": 36}, "notes_on_the_results": {"notes": ["Through its 6 Br, Am shares corners with 4 Am (Am–Br–Am 180°). That count leaves out Fr.", "The formation energy is relative to bcc Fr (a calculated form, as the solid has never been made), double hcp Am (antiferromagnetic in r²SCAN+rVV10, unlike the real metal) and solid Br₂.", "The relaxed crystal is itself among the listed phases, one built by analogy with a form of Cs₂CaBr₄.", "The magnetic order is undecided, since the lowest states are too close to rank with confidence.", "The band gap is direct, at Γ. Both edges of the gap belong to the majority spin. r²SCAN puts the filled 5f levels of americium too high and the empty ones too low, so the real gap may be much wider than r²SCAN's, as it was by 1.5 to 2 eV in our tests of three dioxides."]}, "run_times": {"relaxation_and_ground_state": ["r²SCAN+rVV10 single point, 7 runs (spin-polarised): from 30 s (7 atoms, 36 k-points, light settings) to 2.2 min (7 atoms, 200 k-points) on 4 vCPUs (Intel Xeon), summing to 7.3 min.", "r²SCAN+rVV10 single point, 4 runs (spin-polarised, light settings): from 13 s (14 atoms, 36 k-points) to 64 s (28 atoms, 18 k-points) on 16 vCPUs, summing to 2.7 min.", "r²SCAN+rVV10 relaxation, 4 runs (spin-polarised): from 29 s (7 atoms, 200 k-points, 2 steps) to 3.2 min (28 atoms, 50 k-points, 2 steps) on 16 vCPUs, summing to 5.8 min.", "r²SCAN+rVV10 single point with band energies (7 atoms, 200 k-points, bands at 59 k-points, spin-polarised): 35 s on 16 vCPUs (Intel Xeon).", "r²SCAN+rVV10 single point with band energies, 2 runs (7 atoms, spin-polarised): 77 s (200 k-points, bands at 3 k-points) and 92 s (36 k-points, bands at 8 k-points) on 4 vCPUs (Intel Xeon).", "r²SCAN+rVV10+SOC single point with band energies, 2 runs (7 atoms, 36 k-points): 86 s (bands at 8 k-points) and 2.3 min (with a search for the band edges over many further k-points) on 16 vCPUs (Intel Xeon).", "Together these used 4.1 vCPU-hours."]}}